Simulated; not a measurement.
{"what": "The passage of one Al atom through monolayer 1H-MoS₂ with one Mo vacancy.", "series": ["Metals through monolayer 1H-MoS₂ with one Mo vacancy (the metal changes)", "Al through openings in monolayer 1H-MoS₂ (the opening changes)", "Al through sheets with one metal vacancy (the sheet changes)"], "method": "Plane-wave PAW DFT in our DFT code, with a smooth cutoff about 450 eV, Gaussian smearing of 0.01 eV, a dipole correction and a search for lower electronic states at each minimum and top. Structures, and every value that names no other method, are from r²SCAN+rVV10 on Γ alone, at its own lattice constant. The values of HSE06+rVV10, rev-vdW-DF2, RPBE are single points at those structures, and not their own minima or saddles. HSE06's rVV10 has our DFT code's own fitted damping. RPBE has no dispersion. Each value under energies includes the change that r²SCAN+rVV10 gave on a Γ-centred 3×3 k-mesh. The periodic cell is neutral, with one guest, and the sheet free-standing, with no substrate, metal film or field. Energies are static, with no zero-point or thermal terms, and with collinear spin and no spin–orbit coupling.", "search": "The learned potential PET-MAD-S 1.6 proposed the structures: it dropped the atom on up to ten spots of each face (or of one, where they're alike) and put it at 16 random places in the sheet, all within 2.4 Å of the defect's middle. The minima and tops given here were then relaxed in r²SCAN+rVV10, with every atom free and the cell fixed, the tops by a climbing elastic band. The atom was also dropped into the widest channel in r²SCAN+rVV10 itself. The path is the lowest over all those hops, which may be joined through copies by symmetry. Hops that looked far lower than the highest weren't climbed. No path was tried on which the atom stays behind in place of one of the sheet's, so a lower route may exist.", "lab_check": "The barriers are unchecked, as we found no measured one for a metal's passage through a known opening. Against related measurements, mostly on supported sheets or bulk crystals, r²SCAN+rVV10 missed two of our marks. Taking a top under the free atom's energy plus 0.3 eV as passable, it gave 4 of 5 reported outcomes (3 of them inferred with DFT's help), but not the only one that was blocked, Au at bilayer silica. For K on graphene it gave a binding 46% (0.46 eV) stronger, and a height just over 7% lower, than those on graphite, against marks of 25% and 7%. It met our marks on 6 bond lengths in graphene's holes (1.2% off on average; 4 are EXAFS fits of N-doped carbon powders) and on adatoms' sites and magnetism (5 of 6 right, but not Co's site).", "known_errors": "The search can miss a lower path or minimum. A second one, with other random starts and twice the effort, moved 5 of 58 random cases' barriers by over 0.1 eV: one down by 0.4 eV (53%), and four up by 8 to 14%. Another learned potential led DFT to a barrier over 0.1 eV lower in 2 of 27 (by 4 to 5%), and to such a deeper minimum in 1 of 28 (by 7% of its binding). Cells about twice as large moved 10 barriers by 0.05 eV on average (1.5% of their mean, but 45% of the smallest), and their binding energies by up to 7%, though the cases that depend most on the k-mesh weren't among them. In 4 cases VASP, on the same structures, differed by up to 0.02 eV in the barrier (at most 8%) and up to 0.13 eV in the binding energy (29% of that one).", "definitions": "A minimum counts if the guest has pulled none of the sheet's atoms from its place and lies within 3.2 Å of the defect's axis, or else only where no other was found. A landing is the lowest such one that an atom dropped from that side relaxed into, which can lie within the sheet, or at which the proposed paths stopped at over 2.1 Å from the middle on that side, if the way from there has the same top. A barrier is the path's top over that landing, so it leaves out the energy to get away again afterwards. The binding energy is the free atom's and the empty sheet's, less that of the deepest minimum that counts, which needn't lie on the path. A height is over the sheet's middle plane, as that lies about the atom. The solid metal is fcc Al.", "empty_sheet": {"cell": "Mo26S54", "unstrained_lattice_constant_A": 3.172, "faces_are_alike": true, "widest_straight_channel_radius_to_the_nuclei_A": 1.92, "cell_moment_muB": {"r²SCAN+rVV10": 0.0, "HSE06+rVV10": 0.0, "rev-vdW-DF2": 0.0, "RPBE": 0.0}, "highest_filled_and_lowest_empty_level_from_the_upper_vacuum_eV": {"r²SCAN+rVV10": [-5.96, -5.46], "HSE06+rVV10": [-6.27, -5.38]}, "about": "This is the lowest form that was found from starts near the plain cut. One whose atoms have hopped to other sites could be lower.", "largest_move_as_the_opening_relaxed_A": 0.09}, "free_atom_moment_muB": {"r²SCAN+rVV10": 1.0, "HSE06+rVV10": 1.0, "rev-vdW-DF2": 1.0, "RPBE": 1.0}, "outcome": "From above the atom relaxes as far as it does from below, so no barrier was found on the way in. What holds it back is the depth of its minimum. In r²SCAN+rVV10 the opening holds the atom 6.5 eV more tightly than the perfect sheet does, so getting away costs more than passing.", "energies": {"barrier_from_above_eV": {"r²SCAN+rVV10": 0.0}, "binding_energy_eV": {"r²SCAN+rVV10": 8.08, "HSE06+rVV10": 8.74, "rev-vdW-DF2": 7.2, "RPBE": 6.81}, "deepest_minimum_over_the_solid_metal_eV": {"r²SCAN+rVV10": -4.35}, "deepest_minimum_over_an_adatom_on_the_perfect_sheet_eV": {"r²SCAN+rVV10": -6.51, "HSE06+rVV10": -7.06, "rev-vdW-DF2": -5.71, "RPBE": -5.82}}, "agreement": {"binding_energy": "The 4 functionals span 1.93 eV (24% of r²SCAN+rVV10's value), and agree on the sign."}, "landing_from_above": {"height_A": -0.0, "nearest_neighbours_A": {"S": [2.41, 2.41, 2.41, 2.41, 2.41, 2.41]}, "guest_hirshfeld_moment_muB": 0.08, "guest_bader_charge_e": 2.38, "largest_move_of_a_sheet_atom_A": 0.08, "cell_moment_muB": {"r²SCAN+rVV10": 3.0, "HSE06+rVV10": 3.0, "rev-vdW-DF2": 3.0, "RPBE": 3.0}, "highest_filled_and_lowest_empty_level_from_the_upper_vacuum_eV": {"r²SCAN+rVV10": [-6.02, -5.43], "HSE06+rVV10": [-6.32, -5.26]}}, "structures": {"about": "Cartesian positions in Å, from r²SCAN+rVV10, of the guest and of 24 of the sheet's atoms about its way.", "cell": [[14.276, 8.242, 0.0], [-14.276, 8.242, 0.0], [0.0, 0.0, 17.0]], "empty": ["Mo 3.17 -0.05 0.00", "S 4.79 -0.93 1.55", "S 4.79 -0.93 -1.55", "S -3.13 1.81 1.54", "S -3.13 1.81 -1.54", "S 1.66 -0.96 1.57", "S 1.66 -0.96 -1.57", "Mo -1.54 2.77 0.00", "S 0.00 1.92 1.57", "S 0.00 1.92 -1.57", "Mo 1.54 2.77 0.00", "S 3.13 1.81 1.55", "S 3.13 1.81 -1.55", "Mo -1.63 -2.72 0.00", "S 0.00 -3.61 1.55", "S 0.00 -3.61 -1.55", "Mo 1.63 -2.72 0.00", "S 3.20 -3.68 1.55", "S 3.20 -3.68 -1.55", "S -3.20 -3.68 1.55", "S -3.20 -3.68 -1.55", "Mo -3.17 -0.05 0.00", "S -1.66 -0.96 1.57", "S -1.66 -0.96 -1.57"], "landing_from_above": ["Al 0.00 0.00 -0.01", "Mo 3.24 -0.02 0.00", "S 4.79 -0.93 1.57", "S 4.79 -0.93 -1.57", "S -3.17 1.83 1.55", "S -3.17 1.83 -1.55", "S 1.61 -0.93 1.53", "S 1.62 -0.93 -1.53", "Mo -1.60 2.82 0.00", "S 0.00 1.86 1.53", "S 0.00 1.86 -1.53", "Mo 1.60 2.82 0.00", "S 3.17 1.83 1.55", "S 3.17 1.83 -1.55", "Mo -1.64 -2.79 0.00", "S 0.00 -3.65 1.55", "S 0.00 -3.66 -1.55", "Mo 1.64 -2.80 0.00", "S 3.20 -3.69 1.57", "S 3.20 -3.69 -1.57", "S -3.20 -3.69 1.57", "S -3.20 -3.69 -1.57", "Mo -3.24 -0.02 0.00", "S -1.61 -0.93 1.53", "S -1.61 -0.93 -1.53"]}, "run_times": ["relaxation with r²SCAN+rVV10 in our DFT code (3 atoms): 6 s on 8 vCPUs (AMD EPYC).", "starting structures, relaxed by the learned potential PET-MAD-S 1.6 (80 atoms): 63 s on 4 vCPUs (AMD EPYC).", "r²SCAN+rVV10 relaxations in our DFT code, with searches for lower electronic states, 25 runs (80 to 81 atoms): 99 to 829 s each on 16 vCPUs (AMD EPYC).", "a search for resting places and paths, by the learned potential PET-MAD-S 1.6 (81 atoms): 204 s on 8 vCPUs (AMD EPYC).", "single points in our DFT code, with searches for lower electronic states, by r²SCAN+rVV10, rev-vdW-DF2, RPBE, 3 runs (1 to 81 atoms): 148 to 793 s each on 16 vCPUs (AMD EPYC).", "HSE06+rVV10 single point in our DFT code, started from r²SCAN+rVV10's, with searches for lower electronic states, 3 runs (1 to 81 atoms): 21 to 50 s each on one H200.", "r²SCAN+rVV10 relaxation of the solid metal in our DFT code (1 atoms): 6 s on 8 vCPUs (AMD EPYC)."]}